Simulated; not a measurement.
{"formula": "Er6MnBi2", "space_group": "P-62m", "property": "surface energy and work function", "of": {"face": "(0 0 0 1)", "terminations": ["Er3Mn, with Er3Bi2 at 2.15 Å beneath it as cut", "Er3Bi2, with Er3Mn at 2.15 Å beneath it as cut"]}, "method": {"name": "r²SCAN+rVV10 on a slab", "program": "our DFT code", "known_error": "In our r²SCAN tests on four faces of Fe and Ni, work functions were 0.25 to 1.0 eV too low, and Fe's mean surface energy matched measurement; other magnets' are untested."}, "notes": ["The slab was started in the crystal's magnetic order, and no other was tried at the face.", "The surface stress is rough: in our test on one face of a metal, it went from 0.8 to 1.9 N/m with the mesh and the thickness.", "The moments are sizes, for each element's outermost atoms, however deep those lie. Each is within a sphere whose radius is about 0.4 of its atom's shortest bond, so a change in that bond at the face changes the value by that alone.", "The cut breaks 15.8 Er–Er (3.54 to 3.67 Å), 10.5 Er–Bi (3.29 Å) and 5.3 Er–Mn (2.88 Å) bonds per nm², for the two new faces together.", "The slab's two sides differ, so its energy and stress are their means, and any pair of numbers is in the order of the terminations.", "The slab is bare and stoichiometric. A learned potential (PET-OMat) chose its cut and starting positions, from which r²SCAN+rVV10 relaxed it, with its middle held. A reconstruction may have been missed, and no other thickness was tried.", "The values leave out spin–orbit coupling.", "The remaining notes are on the crystal's structure and ground state.", "Er is calculated as trivalent, with its 4f electrons held in the core, so their moment and levels are left out. Its PAW file is pslibrary's, regenerated with an added f projector that was set by agreement with VASP.", "The ground state's values with spin–orbit coupling are our DFT code's without it, plus the changes that VASP finds in r²SCAN, since our DFT code can't add it with our PAW files that hold 4f electrons in the core.", "r²SCAN+rVV10 can give a metal moments that are too large, or that the real one lacks, and can choose the wrong order."], "values": {"mean_surface_energy_J_per_m2": 1.29, "work_function_eV": [3.39, 3.33], "mean_tensile_surface_stress_averaged_over_directions_N_per_m": 1.2, "outer_atoms_move_out_from_slab_middle_A": [{"Er": -0.09, "Mn": 0.12}, {"Er": -0.02, "Bi": -0.02}], "moment_within_spheres_of_topmost_atoms_μB": [{"Er": 0.0, "Mn": 4.23}, {"Er": 0.16, "Mn": 3.6}], "their_moment_within_spheres_in_the_crystal_μB": [{"Er": 0.33, "Mn": 3.61}, {"Er": 0.29, "Mn": 3.61}]}, "structure": {"cell": {"a": 8.113, "c": 4.307}, "sites": [["Er", "3f", 0.3975, 0, 0], ["Er", "3g", 0.7635, 0, 0.5], ["Mn", "1a", 0, 0, 0], ["Bi", "2d", "1/3", "2/3", 0.5]], "relaxed_in": "r²SCAN+rVV10", "starting_structure": "a calculated one from the Materials Project", "slab": {"atoms": 27, "thickness_A": 12.9, "surface_cell": {"a": 8.11, "b": 8.11, "gamma": 120.0}}}, "ground_state": {"method": "r²SCAN+rVV10", "program": "our DFT code", "energy_above_hull_meV_per_atom": 0, "magnetic_order_without_4f_moments": "ferrimagnetic"}, "run_times": {"this_property": ["The learned potential PET-OMat, first guess at the structure, which DFT may not use (9 atoms): 8 s on 4 vCPUs (AMD EPYC).", "The learned potential PET-OMat, screening and relaxations of candidate slabs, 3 runs (at most 96 atoms): from 20 s (1 face) to 3.1 min (10 faces) on 16 vCPUs, summing to 4.0 min.", "Our DFT code, r²SCAN+rVV10 relaxation in a fixed cell, 3 runs (spin-polarised, cell with vacuum): from 78 s (18 atoms, 45 k-points, 5 steps) to 3.9 min (27 atoms, 27 k-points, 5 steps) on 16 vCPUs (AMD EPYC), summing to 7.1 min.", "Our DFT code, r²SCAN+rVV10 single point, 4 runs (spin-polarised): from 79 s (9 atoms, 832 k-points) to 5.5 min (27 atoms, 52 k-points, cell with vacuum) on 16 vCPUs (AMD EPYC), summing to 11 min.", "Our DFT code, r²SCAN+rVV10 single point, 2 runs (9 atoms, spin-polarised): 2.2 min (784 k-points) and 6.0 min (910 k-points) on 4 vCPUs (Intel Xeon 6975P-C).", "Together these used 6.5 vCPU-hours.", "These runs were for 3 cuts of its faces together."]}}